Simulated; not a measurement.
{"formula": "AlO(OH)", "space_group": "Pmn2_1", "property": "the elastic constants, and the bulk, shear and Young's moduli", "method": {"name": "small strains, starting from the crystal as relaxed in r²SCAN", "program": "our DFT code", "run_in": "r²SCAN", "as_run": ["Our DFT code strained the relaxed crystal, in r²SCAN."], "in_general": "The cell is strained slightly along each independent direction, its atoms are relaxed, and the elastic constants are read from the stresses, in the ground state's own method and magnetic order. The moduli are Hill's means for a dense polycrystal at 0 K. They say how a perfect crystal gives at first, and nothing of when it yields or breaks. Our DFT code, VASP or ABINIT gives the forces and stresses, and our own scripts fit the constants to them. Outside our DFT code they also relax the atoms, and they correct VASP's stress for its cutoff."}, "notes": ["Our DFT code strained the relaxed crystal, in r²SCAN."], "structure": {"cell": {"a": 2.832, "b": 4.226, "c": 4.715}, "sites": [["Al", "2a", 0, 0.2235, 0], ["O", "2a", 0, 0.0008, 0.3413], ["O", "2a", 0, 0.5009, 0.6454], ["H", "2a", 0, 0.3068, 0.5176]], "relaxed_in": "r²SCAN", "starting_structure": "a measured one from the Crystallography Open Database"}, "values": {"bulk_modulus_in_GPa": 172, "shear_modulus_in_GPa": 147, "Young's_modulus_in_GPa": 344}, "notes_on_the_results": {"notes": ["Elastic constants in GPa (atoms relaxed under strains of about 1%, x along a and y in the plane of a and b): C₁₁ = 436, C₁₂ = 72.8, C₁₃ = 104, C₂₂ = 340, C₂₃ = 42.2, C₃₃ = 359, C₄₄ = 170, C₅₅ = 134, C₆₆ = 131.", "A polycrystal, by Hill's mean: bulk modulus 172 GPa, shear modulus 147 GPa, Young's modulus 344 GPa, Poisson's ratio 0.17."]}, "run_times": {"this_calculation": ["Our DFT code, r²SCAN relaxation in a fixed cell for the elastic constants, 7 runs (8 atoms, 320 k-points): from 5 s (1 step) to 18 s (6 steps) on 4 vCPUs (AMD EPYC), summing to 1.7 min."]}}